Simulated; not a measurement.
{"formula": "Tl2CrCl5", "space_group": "P4/mmm", "property": "relaxed structure and formation energy", "method": {"name": "r²SCAN+U+rVV10 (U = 1 eV on Cr)", "program": "our DFT code", "known_error": "On oxides and halides with a U in our tests, it missed measured formation enthalpies by 0.03 eV per atom and volumes by 2% on average. Its competing phases and elements may have used any of our builds. Put on one zero, their energies agreed within 0.13 meV per atom in nine of ten, but about one magnetic run in fifty ended in another state."}, "notes": ["A learned potential took the relaxation's first steps, and DFT finished it. No distortion of lower symmetry was looked for, except any that an order of spins or orbitals brings, so the crystal may be unstable against one.", "The values with spin–orbit coupling rest on a further run, with no atom moved and the spins started along c. All the others leave it out. In our tests on six compounds, our DFT code and VASP differed by 0.01 eV per atom on average in the coupling's effect on the formation energy.", "The hull is built from a list of measured and predicted phases of these elements, in the same method. Most of those were relaxed by a learned potential and then loosely by DFT, which in a few left the potential's cell as it was.", "The energies of the metals with a U, and of O₂, F₂ and Cl₂, each have a shift that is fitted to measured formation enthalpies.", "A label such as Cl1 counts that element's sites, in the structure's order.", "The formation energy is relative to hcp Tl, Cr's fitted energy and Cl₂'s fitted energy.", "Our list of phases has no other structure of this formula, so none was compared.", "Its gap is called direct or indirect in the zone of the magnetic cell, which is twice as large as the crystal's primitive cell and folds its bands.", "In our tests on five chlorides and bromides, the gap in r²SCAN with a U was up to 1.5 eV too narrow.", "r²SCAN+U+rVV10 can choose the wrong magnetic order, or give one to a crystal that really has none."], "values": {"formation_energy_eV_per_atom": -1.275, "energy_above_hull_meV_per_atom": 53, "band_gap_eV": 1.72, "gap_is_direct": true, "least_direct_gap_eV": 1.72, "density_g_per_cm3": 4.77, "volume_Å3_per_atom": 27.78, "magnetic_order": "antiferromagnetic", "kind_of_order_is_decided_in_this_method": true, "net_moment_μB_per_formula_unit": 0.0, "formation_energy_with_spin_orbit_eV_per_atom": -1.227, "band_gap_with_spin_orbit_eV": 1.71, "dimensions_of_bonding": 3, "is_polar": false, "nearest_neighbours_Å": {"Cr–Cl": 2.34, "Tl–Cl": 3.38}, "neighbours": {"Tl": "10 Cl (8 at 3.38 and 2 at 3.44 Å)", "Cr": "6 Cl at 2.34 Å [CrCl₆ octahedron]", "Cl1": "2 Cr at 2.34 Å (180° apart) and 4 Tl at 3.44 Å", "Cl2": "1 Cr at 2.34 Å and 4 Tl at 3.38 Å"}, "lowest_mixture_of_other_formulas": [{"formula": "Tl3Cr2Cl9", "space_group": "P6_3/mmc", "share_of_atoms": 0.875, "formation_energy_eV_per_atom": -1.353, "structure_is_from": "Alexandria"}, {"formula": "TlCl", "space_group": "Pm-3m", "share_of_atoms": 0.125, "formation_energy_eV_per_atom": -1.158, "structure_is_from": "the Materials Project"}], "energy_above_that_mixture_meV_per_atom": 53}, "structure": {"cell": {"a": 6.885, "c": 4.688}, "sites": [["Tl", "2e", 0, 0.5, 0.5], ["Cr", "1a", 0, 0, 0], ["Cl", "1b", 0, 0, 0.5], ["Cl", "4j", 0.2405, 0.2405, 0]], "relaxed_in": "r²SCAN+U+rVV10 (U = 1 eV on Cr)", "before_relaxation": {"source": "a calculated one, made by putting other elements into a structure from the Materials Project or the Crystallography Open Database and relaxing it with the learned potential PET-OMat", "space_group": "P4/mmm", "cell": {"a": 7.118, "c": 4.755}, "sites": [["Tl", "2e", 0, 0.5, 0.5], ["Cr", "1a", 0, 0, 0], ["Cl", "1b", 0, 0, 0.5], ["Cl", "4j", 0.2334, 0.2334, 0]]}}, "notes_on_the_results": {"notes": ["Through its 10 Cl, Tl shares faces with 6 Tl and 4 Cr, and corners with 10 Tl. Through its 6 Cl, Cr shares faces with 8 Tl, and corners with 2 Cr (Cr–Cl–Cr 180°).", "Occupations of the d shells' natural orbitals, out of 1 for each spin, with U = 1 eV on Cr: Cr, majority 0.99 × 3, 0.41, 0.33 and minority 0.28, 0.22, 0.09 × 3."]}, "run_times": {"relaxation_and_ground_state": ["Our DFT code, r²SCAN+U+rVV10 single point, 10 runs: from 8 s (8 atoms, 90 k-points, light settings) to 21 s (16 atoms, 48 k-points, spin-polarised, light settings) on 4 vCPUs, summing to 2.4 min.", "Our DFT code, r²SCAN+U+rVV10 single point, 2 runs (16 atoms, spin-polarised, light settings): 13 s (48 k-points) and 17 s (54 k-points) on 16 vCPUs (Intel Xeon).", "Our DFT code, r²SCAN+U+rVV10 relaxation, 4 runs (8 atoms, spin-polarised): from 9 s (90 k-points, 2 steps) to 20 s (48 k-points, 6 steps) on 4 vCPUs (Intel Xeon), summing to 61 s.", "Our DFT code, r²SCAN+U+rVV10 relaxation (16 atoms, 96 k-points, spin-polarised, 4 steps): 4 s on one H100 GPU.", "Our DFT code, r²SCAN+U+rVV10 single point with band energies, 3 runs (16 atoms, spin-polarised): from 18 s (96 k-points, bands at 15 k-points) to 82 s (96 k-points, bands at 38 k-points) on 4 vCPUs, summing to 2.4 min.", "Our DFT code, r²SCAN+U+rVV10+SOC single point with band energies (16 atoms, 3×3×3 k-mesh, bands at 7 k-points): 28 s on 16 vCPUs (AMD EPYC).", "Together these used 38 vCPU-minutes and 4 s of an H100."]}}